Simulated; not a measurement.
{"formula": "AgScP2Se6", "space_group": "P-31c", "property": "point defect", "of": {"defect": "Sc vacancy"}, "method": {"name": "DD-RSH-CAM supercell at one k-point, with the atoms held where r²SCAN+rVV10 left them after a search in PBEsol, and corrected for its size", "program": "VASP 6.6.1, with our DFT code for the band gap and the permittivities, and pydefect 0.10.1 for the correction", "known_error": "This sort of defect wasn't checked systematically, but donors' levels deeper than 0.1 eV were 0.4 eV from measured ones on average, and anion vacancies' 0.2 eV."}, "notes": ["Charges from +3 to −3 were calculated, in a supercell of 60 atoms whose images lie 11.2 Å apart. There, at one mean-value k-point, away from Γ, VASP relaxed 21 defect structures with PBEsol, and then, with r²SCAN+rVV10, the best at each charge that the defect held. A relaxation stops, often at its first step in the second functional, once it is predicted to gain under 4 meV more in the first or 8 meV in the second, and that gain is counted. One that runs out of steps may have up to 50 meV left. The size correction (after Kumagai and Oba) uses a static permittivity of 6.2 to 14.7 by axis.", "The remaining notes are on the crystal's structure and ground state.", "r²SCAN+rVV10 puts Cu's and Ag's filled d levels too high, so such a compound's gap is typically 0.6 to 1.1 eV too narrow, and can close."], "caution": "Some of these results are doubtful; see the notes after them.", "structure": {"cell": {"a": 6.465, "c": 13.42}, "sites": [["Ag", "2c", "1/3", "2/3", 0.25], ["Sc", "2a", 0, 0, 0.25], ["P", "4f", "1/3", "2/3", 0.6668], ["Se", "12i", 0.0212, 0.3308, 0.6194]], "relaxed_in": "r²SCAN+rVV10", "starting_structure": "a calculated one from the Materials Project"}, "values": {"stable_charges": null, "transition_levels": null}, "ground_state": {"method": "r²SCAN+rVV10", "program": "our DFT code", "energy_above_hull_meV_per_atom": 0, "magnetic_order": "none"}, "notes_on_the_results": {"notes": ["VASP then ran DD-RSH-CAM on five of the defect's structures and on the perfect cell, with the atoms held. Those are the states that were stable in r²SCAN or might become so, and the hybrid hasn't tested any other charge. The valence-band top is the perfect cell's highest level, moved by r²SCAN's step from its k-point to the true top, and the gap of 2.7 eV is DD-RSH-CAM's by our DFT code. DD-RSH-CAM's share of exact exchange falls from 100% at short range to 13% at long range, which is the inverse of the crystal's electronic permittivity, and is half way between at 0.4 Å.", "Its levels in DD-RSH-CAM aren't settled, since at a charge of +1 a carrier has a wide orbital, which in so small a cell gains up to 0.2 eV too much by exchange with itself.", "Counting from the valence-band top, the study from r²SCAN+rVV10's energies, in HSE06's gap of 2.4 eV, has (0/−1) at 0.02 eV; (−1/−2) at 0.83 eV; (−2/−3) at 1.56 eV. That puts (0/−1) 2.37 eV, (−1/−2) 1.55 eV and (−2/−3) 0.83 eV below HSE06's conduction-band bottom. Not all of that study's levels are settled.", "These further numbers aren't settled. By DD-RSH-CAM's own states, at +1, 0, −1, −2 and −3, (+1/0) lies 0.00 eV above the valence-band top, (0/−1) lies 0.72 eV above the valence-band top, (−1/−2) lies 1.26 eV above the valence-band top and (−2/−3) lies 1.10 eV below the conduction-band bottom. The energy of so spread a hole depends on the cell. At its one k-point, the perfect crystal's highest filled level lies 0.08 eV below the valence-band top, and the hole gains up to 0.21 eV by exchange with itself."]}, "run_times": {"this_property": ["Our DFT code, r²SCAN DFPT permittivity and Born charges with their ground state (20 atoms, 48 k-points, further k-points of its own for the field's response): 80 s on 16 vCPUs (AMD EPYC).", "Our DFT code, RPA@r²SCAN dielectric matrix at one q-point with its ground state (20 atoms, 4 k-points, 2,026 empty bands, 150 eV screening cutoff): 95 s on 16 vCPUs (AMD EPYC).", "Our DFT code, DD-RSH-CAM single point (20 atoms, 32 k-points): 2.4 min on 16 vCPUs (AMD EPYC).", "Our DFT code, DD-RSH-CAM's screened stand-in single point with band energies (20 atoms, 32 k-points, bands at 3 k-points): 3.6 min on 16 vCPUs (AMD EPYC).", "Our DFT code, r²SCAN single point, 2 runs (20 atoms): 22 s (32 k-points) and 36 s (108 k-points) on 4 vCPUs (AMD EPYC).", "Our DFT code, r²SCAN single point with band energies, 3 runs (20 atoms, 32 k-points): from 12 s (bands at 40 k-points) to 18 s (bands at 45 k-points) on 16 vCPUs (AMD EPYC), summing to 43 s.", "Our DFT code, r²SCAN single point with band energies (20 atoms, 48 k-points, bands at 4 k-points): 37 s on 4 vCPUs (AMD EPYC).", "Our DFT code, HSE06 single point with band energies (20 atoms, 32 k-points, bands at 3 k-points): 3.2 min on 16 vCPUs (AMD EPYC).", "Our DFT code, r²SCAN DFPT Γ-point phonons, permittivity and Born charges with their ground state (20 atoms, 48 k-points, further k-points of its own for the field's response): 2.1 min on 16 vCPUs (AMD EPYC).", "pydefect, finite-size charge corrections, 26 runs: 2 to 3 s each on 4 vCPUs, summing to 60 s.", "Its runs, timed or not, include those on the perfect crystal, and the semilocal search for the defect's structures."]}}